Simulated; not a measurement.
{"formula": "ZrW14Mo", "space_group": "Cmmm", "property": "optical response and colour of a metal", "method": {"name": "r²SCAN", "program": "dft", "known_error": "In our tests on 21 metals, its reflectance near 633 nm missed the measured one by 4 percentage points in the median, but by 19 to 28 in copper, TiN and AuAl₂, and in an earlier test by 38 in VN."}, "notes": ["The spectrum is that of independent particles, without local fields or spin–orbit coupling. The free electrons' damping isn't calculated, but taken as 0.1 eV. The transitions between bands are smeared by 0.1 eV, and their lifetimes, which would smooth peaks and dips, are left out.", "A reflectance is a flat surface's at normal incidence, and the colour is that of its mirror reflection in daylight. They and ε are means over polarisations. The film is free-standing and has that mean ε, and the sunlight is AM1.5G. The sphere is far smaller than the wavelength, and a value for a range is a mean over photon energy.", "The lowest plasmon is taken as the first energy at which ε₁ rises through zero with an ε₂ under 2, or under 5 if that zero is sharp. The strongest peak of energy loss can lie far higher. Over 8 eV ε₁ often grazes zero, so the plasmon can be many eV wide, and another zero could have counted. Its energy hasn't been tested against measurement."], "structure": {"cell": {"a": 6.364, "b": 9.012, "c": 9.014}, "sites": [["Zr", "2a", 0, 0, 0], ["W", "2c", 0.5, 0, 0.5], ["W", "2d", 0, 0, 0.5], ["W", "4e", 0.25, 0.25, 0], ["W", "4f", 0.25, 0.25, 0.5], ["W", "8n", 0, 0.25, 0.2517], ["W", "8o", 0.2526, 0, 0.255], ["Mo", "2b", 0.5, 0, 0]], "relaxed_in": "r²SCAN", "starting_structure": "a calculated one from the Alexandria database"}, "values": {"unscreened_plasma_energy_of_free_electrons_eV": 6.61, "least_unscreened_plasma_energy_over_polarisations_eV": 6.48, "polarisation_of_plasmon_and_onset": "none, as they are those of the mean ε", "lowest_plasmon_eV": 15.64, "interband_onset_eV": null, "reflectance_percent": {"450 nm": 54, "550 nm": 56, "633 nm": 58, "650 nm": 59}, "permittivity_at_633_nm": {"ε1": -0.53, "ε2": 26}, "interband_ε2": {"0.5 eV": 49, "0.75 eV": 29, "1 eV": 29, "1.25 eV": 33, "1.5 eV": 32, "2 eV": 25, "3 eV": 20, "5 eV": 20}, "plasmonic_quality_−ε1/ε2_at_633_nm": 0.02, "colour_CIELAB": {"L*": 80, "a*": 1, "b*": 2, "C*": 2}, "sunlight_absorbed_by_an_opaque_piece_percent": 37, "daylight_through_a_10_nm_film_percent": 18, "width_of_hyperbolic_range_eV": 0.0, "absorption_of_a_small_sphere_in_water_um2_per_um3": {"400 to 700 nm": 11, "700 to 1350 nm": 4.3}, "mean_interband_ε2_from_800_to_2500_nm": 33}, "ground_state": {"method": "r²SCAN", "program": "dft", "energy_above_hull_meV_per_atom": 47, "magnetic_order": "none"}, "notes_on_the_results": {"notes": ["The free electrons' plasma energy is 6.61 eV (6.7 along a, 6.6 along b and 6.5 along c). The mean ε₁ first rises through zero at 2.02 eV, but with an ε₂ of 25 that is too damped to count as a plasmon. The lowest zero that is sharp, or has little loss, is the plasmon at 15.64 eV.", "Up to 8 eV, the mean ε₂ of the transitions between bands has a local peak of 24 at 5.4 eV. It is already over 1 at 0.3 eV, the lowest energy that is looked at, so no onset is given. A clear window, in which it stays under 1 just above the plasmon, is looked for only where the plasmon lies under 5 eV.", "The absorption of a small sphere of it in water has no strong, clear peak between 0.5 and 5 eV, but rises to 24 μm² per μm³ by 5 eV. The sphere's plasmon needs ε₁ near −3.5 and a small ε₂.", "From 5.19 eV to 5.29 eV, ε₁ is negative for one polarisation and positive for another. But to count as hyperbolic it has to be larger in size than ε₂ in both, and no such range is 0.05 eV wide. Within that stretch it comes nearest at 5.23 eV, where ε is 0.70 + 23i along a, −0.42 + 23i along b and −0.84 + 23i along c."]}, "run_times": {"this_property": ["r²SCAN single point with independent-particle optics (16 atoms, 256 k-points, 273 bands, k·p interpolation between the k-points): 3.0 min on 16 vCPUs (Intel Xeon)."]}}